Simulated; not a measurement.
{"formula": "Sr5Pd2Ag", "space_group": "I4/mcm", "property": "orbital make-up of the electronic states", "method": {"name": "r²SCAN, with Löwdin's projections of the states", "program": "our DFT code", "known_error": "In our tests on 61 crystals, our DFT code and VASP agreed within 0.05 eV on a centre and 1 point on a share nine times in ten, but another choice of orbitals often changes a share by 10 to 60% of itself, and typically moves a centre by 0.1 eV, or by 0.3 for an early metal's d and 0.7 for a metal's p."}, "notes": ["Our DFT code projects the states on free atoms' orbitals, made orthogonal by Löwdin's method, and our own script averages over energy, so counts and shares are approximate.", "A shell's centre is the mean energy of the middle 80% of its filled states, over all its element's atoms, and its marks are the means around their 10% and 90% points. Its count includes its share of the bonds, so a formally empty shell has one too.", "Energies are from the Fermi level, and states are counted down to −12 eV. A shell may have gaps between its marks, so its centre is a mean and needn't be a level. Weight in a distant band can pull a mark far out, and the centre too.", "Densities of states are of both spins, and are converged to about 5%, except beside narrow peaks and in dips. Those at the Fermi level are averaged over about 0.1 eV, so beside a steep edge they take in its tail.", "The rest of the states lies in shells that aren't named, such as most elements' outer s, or in no orbital, as between the atoms. Most metals' empty p shells aren't projected on, so their neighbours' counts and shares take in part of that weight.", "The empty d shell of Sr is projected on for the shares, and not for the counts.", "The d shell of Sr is wide enough to take in part of the neighbours' states, so its weight at the Fermi level can be too high."], "structure": {"cell": {"a": 8.249, "c": 15.546}, "sites": [["Sr", "4c", 0, 0, 0], ["Sr", "16l", 0.1692, 0.6692, 0.1359], ["Pd", "8h", 0.3782, 0.8782, 0], ["Ag", "4a", 0, 0, 0.25]], "relaxed_in": "r²SCAN", "starting_structure": "a calculated one from the Alexandria database"}, "values": {"filled_shells": {"Pd 4d": {"electrons_per_atom": 9.7, "centre_eV": -2.8, "lower_mark_eV": -3.3, "upper_mark_eV": -2.2}, "Ag 4d": {"electrons_per_atom": 9.9, "centre_eV": -4.74, "lower_mark_eV": -4.8, "upper_mark_eV": -4.7}}, "states_at_the_fermi_level_per_eV_per_atom": 0.7, "mean_states_per_eV_per_atom_in_ranges_from_the_fermi_level": {"−1.5 to 0 eV": 0.44, "−0.3 to 0 eV": 0.49, "0 to 0.3 eV": 0.64, "0 to 1.5 eV": 0.94}, "shares_at_the_fermi_level_percent": {"Sr 4d": 62, "Pd 4d": 4, "Ag 4d": 1, "the rest": 33}, "states_at_the_fermi_level_per_eV_per_atom_of_its_element": {"Sr 4d": 0.7, "Pd 4d": 0.11, "Ag 4d": 0.029}}, "ground_state": {"method": "r²SCAN", "program": "our DFT code", "energy_above_hull_meV_per_atom": 5, "magnetic_order": "none"}, "notes_on_the_results": {"notes": ["Within 1.5 eV of the Fermi level the density of states, per eV and atom and averaged over about 0.1 eV, is highest (1.44) at +1.35 eV. Within 1.5 eV of the Fermi level it is lowest (0.24) at −0.90 eV."]}, "run_times": {"this_property": ["Our DFT code, r²SCAN single point with density of states, 2 runs (16 atoms, 5×5×5 k-mesh, 9×9×9 k-mesh for the density of states): 39 to 45 s each on 16 vCPUs (AMD EPYC).", "Of these, the runs added for the analysis of the shells (methods run: r²SCAN) used 12 vCPU-minutes.", "Of these, the runs added for the analysis of the Fermi level (methods run: r²SCAN) used 10 vCPU-minutes.", "A calculation may also rest on runs that weren't added for it."]}}